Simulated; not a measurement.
{"formula": "Na3TaSe2S2", "space_group": "Fmm2", "property": "Bader charges", "method": {"name": "r²SCAN+rVV10, with Bader's analysis of the density", "program": "our DFT code", "known_error": "In our tests on over 100 crystals, our DFT code's and VASP's mean charges of an element differed by 0.01 e in the median, and by about 0.3 e at most, in perchlorates, where our DFT code's match a calculation with all the electrons."}, "notes": ["A Bader charge is not an oxidation state: in a salt it's usually smaller, and in an alloy it also counts how the atoms share the space.", "Our own script averages the atoms' charges, and gives any maximum of the density on a bond between two like atoms of a non-metal or metalloid to those atoms.", "The values leave out spin–orbit coupling.", "The remaining notes are on the crystal's structure and ground state.", "The gap in r²SCAN+rVV10 is typically 20 to 30% too narrow, by our tests."], "values": {"mean_charges_e": {"Na": 0.87, "Ta": 1.98, "Se": -1.16, "S": -1.13}, "mean_basin_volumes_Å3": {"Na": 10.1, "Ta": 14.6, "Se": 39.8, "S": 33.9}}, "structure": {"cell": {"a": 9.432, "b": 10.893, "c": 7.479}, "sites": [["Na", "4a", 0, 0, 0], ["Na", "8b", 0.25, 0.25, 0.092], ["Ta", "4a", 0, 0, 0.5074], ["Se", "8c", 0, 0.1901, 0.3361], ["S", "8d", 0.1918, 0, 0.687]], "relaxed_in": "r²SCAN+rVV10", "starting_structure": "a calculated one, made by putting other elements into a structure from the Materials Project or the Crystallography Open Database and relaxing it with the learned potential PET-OMat"}, "ground_state": {"method": "r²SCAN+rVV10", "program": "our DFT code", "energy_above_hull_meV_per_atom": 16, "magnetic_order": "none"}, "run_times": {"this_property": ["Our DFT code, r²SCAN+rVV10 single point with Bader charges (8 atoms, 6×6×6 k-mesh): 32 s on 4 vCPUs (Intel Xeon)."]}}